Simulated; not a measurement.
{"formula": "CsRb3Tl2F6", "space_group": "C2/m", "property": "spin–orbit splittings at the band edges", "method": {"name": "r²SCAN with spin–orbit coupling", "program": "dft", "known_error": "In our tests on 11 semiconductors with no atom heavier than tellurium, r²SCAN's split-off energies were typically 5% under the measured ones (in Carrier and Wei, arXiv:cond-mat/0403409), while its gaps are usually too narrow, and its spin splittings have had only one test against measurement (Sakano et al., arXiv:1205.3005)."}, "notes": ["The bands, and so the gap, were made self-consistent with spin–orbit coupling, with no atom moved.", "The crystal has an inversion, which with time reversal keeps every level twofold, so no band's spins are split.", "Coordinates of k are in the reciprocal axes of the conventional cell.", "The remaining notes are on the crystal's structure and ground state.", "Without spin–orbit coupling, the gap in r²SCAN of a halide of Tl or Pb is typically about 10% too narrow.", "With spin–orbit coupling a gap in r²SCAN is usually too narrow, so it needn't be nearer the real one than the gap without."], "structure": {"cell": {"a": 17.591, "b": 4.003, "c": 8.047, "beta": 103.52}, "sites": [["Cs", "2a", 0, 0, 0], ["Rb", "2c", 0, 0, 0.5], ["Rb", "4i", 0.3327, 0, 0.167], ["Tl", "4i", 0.3298, 0, 0.6636], ["F", "4i", 0.1728, 0, 0.0899], ["F", "4i", 0.1741, 0, 0.5862], ["F", "4i", 0.4956, 0, 0.2631]], "relaxed_in": "r²SCAN", "starting_structure": "a calculated one from the Alexandria database"}, "values": {"r²SCAN_gap_without_the_coupling_eV": 4.46, "r²SCAN_gap_with_the_coupling_eV": 4.28, "valence_top_at": "near k = (0, 0.44, 0.5)", "conduction_bottom_at": "near k = (0.92, 0, −0.46)", "valence_spin_splitting_meV": 0, "valence_spin_splitting_coefficient_α_eV_Å": 0, "conduction_spin_splitting_meV": 0, "conduction_spin_splitting_coefficient_α_eV_Å": 0}, "ground_state": {"method": "r²SCAN", "program": "dft", "energy_above_hull_meV_per_atom": 26, "magnetic_order": "none"}, "notes_on_the_results": {"notes": ["Without the coupling, neither edge is a threefold level that lies clear of the other bands, so no split-off energy is given."]}, "run_times": {"this_property": ["r²SCAN+SOC single point with band energies (12 atoms, 36 k-points, with a search for the band edges over many further k-points): 19 s on 16 vCPUs (Intel Xeon)."]}}